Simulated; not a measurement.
{"formula": "Bi2OSe2", "space_group": "Cmc2_1", "property": "refractive index and optical absorption", "method": {"name": "r²SCAN+rVV10 by independent particles, moved to HSE06's gap, without excitons, local fields, phonons or spin–orbit coupling", "program": "dft", "known_error": "In our test on PbTe, whose gap spin–orbit coupling nearly closes, this method falsely made it a solar cell of 28% efficiency."}, "notes": ["If p, d or f levels of Bi form a band edge, spin–orbit coupling mixes them, which can brighten a weak or forbidden transition, though not one that parity forbids, and can shrink the spread between polarisations.", "The onsets share the error of HSE06's gap. In our tests on 56 compounds of Tl, Pb or Bi, HSE06 without spin–orbit coupling missed the measured gap by 0.5 eV on average, and was usually too wide.", "Coordinates of k are in the reciprocal axes of the conventional cell.", "The remaining notes are on the crystal's structure and ground state.", "Without spin–orbit coupling, the gap in r²SCAN+rVV10 of a compound of Pb, Bi or Po can be far wider than the real one, as it is in PbTe and Bi₂Te₃.", "With spin–orbit coupling a gap in r²SCAN+rVV10 is usually too narrow, so it needn't be nearer the real one than the gap without."], "caution": "Some of these results are doubtful; see the notes after them.", "values": {"refractive_index_at_long_wavelengths": 3.48, "electronic_permittivity": 12.1, "refractive_index_at_589_nm": 4.5, "refractive_index_at_589_nm_by_polarisation": {"along a": 4.78, "along b": 4.56, "along c": 4.14}, "birefringence_at_long_wavelengths": 0.327, "birefringence_at_589_nm": 0.638, "abbe_number": null, "onset_of_direct_absorption_at_1_per_μm_eV": 1.9, "onset_above_band_gap_eV": 0.31, "onset_of_direct_absorption_at_10_per_μm_eV": 2.3, "direct_absorption_at_589_nm_per_μm": 3.7, "efficiency_of_an_ideal_solar_cell_0.5_μm_thick_by_direct_absorption_percent": 20.2}, "structure": {"cell": {"a": 3.993, "b": 15.716, "c": 7.801}, "sites": [["Bi", "4a", 0, 0.0568, 0], ["Bi", "4a", 0, 0.3316, 0.1551], ["O", "4a", 0, 0.1012, 0.7345], ["Se", "4a", 0, 0.2946, 0.5158], ["Se", "4a", 0, 0.4493, 0.8673]], "relaxed_in": "r²SCAN+rVV10", "starting_structure": "a calculated one from the Alexandria database"}, "ground_state": {"method": "r²SCAN+rVV10", "program": "dft", "energy_above_hull_meV_per_atom": 70, "magnetic_order": "none"}, "notes_on_the_results": {"notes": ["Spin–orbit coupling takes much of HSE06's gap, so this spectrum, which lacks it, may be far from the real one.", "Every transition is moved up by 0.28 eV, which makes the least direct gap 1.69 eV, as in HSE06. The band gap in HSE06 is 1.59 eV, and without phonons nothing is absorbed between the two.", "The transition across r²SCAN+rVV10's least direct gap, at a point near k = (0.37, 1, 0), is weak: its Kane energy 2|p|²/m is 0.02 eV, as a mean over polarisations (0.00 along a, 0.05 along b and 0.00 along c). The first transition at that point whose mean Kane energy is 1 eV or more lies 0.47 eV higher.", "Some polarisation reaches 1 per μm at 1.89 eV, and at 2.08 eV all of them do, a spread of 0.19 eV. By axis, it is first reached at 2.08 eV along a, 1.89 eV along b and 1.89 eV along c.", "Up to 9 eV, the mean ε₂, smoothed, has a peak of 22 at 3.7 eV.", "Light of 589 nm lies above the direct gap, so the index there is the real part of a complex one, which we haven't tested and which can change fast with the wavelength. The mean index rises by 0.7020 from 656 to 486 nm, for an Abbe number of 5.0, which doesn't count, since the crystal absorbs at or near those wavelengths.", "Sunlight (AM1.5G) offers 25.9 mA/cm² above the band gap of 1.59 eV, of which a film 500 nm thick on a mirror, with no reflection at its front, absorbs 17.2 by direct transitions. With only the radiative loss of a perfect absorber with that gap, a film's efficiency would be 20.2%.", "Spin–orbit coupling, which is left out, narrows the least direct gap by 0.60 eV, and may move the onsets by as much. The absorption at 589 nm could then be much stronger. A solar cell's efficiency could be far from this one.", "The remaining notes are on the crystal's structure and ground state.", "Another structure of this formula, one from the Materials Project in space group P4/nmm, lies 37 meV per atom below the crystal."]}, "run_times": {"this_property": ["HSE06 single point with band energies (10 atoms, 80 k-points, bands at 6 k-points): 69 s on 16 vCPUs (AMD EPYC).", "r²SCAN+rVV10 single point with independent-particle optics, 2 runs (10 atoms, 80 k-points): 42 s (1 k-point for the optics, 16 empty bands) and 4.4 min (46 empty bands) on 4 vCPUs (AMD EPYC).", "Together these used 39 vCPU-minutes."]}}